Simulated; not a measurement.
{"formula": "Au", "space_group": "Fm-3m", "property": "dilute substitutional solute", "of": {"solute": "Ir"}, "method": {"name": "r²SCAN supercell, relaxed in a fixed cell and corrected for its strain", "program": "dft", "known_error": "In pure non-magnetic metals, plain r²SCAN missed 22 measured heats of solution by 0.13 eV on average and up to 0.5, 32 changes of volume by 0.6 Å³ and up to 3.8, with transition metals' the worst, and 18 bindings with a vacancy by 0.07 eV and up to 0.2, and all three heats at saturation were 0.3 to 0.7 eV too high."}, "notes": ["One atom of Ir took the place of one of Au in a supercell of 48 atoms that repeats every 10.1 Å, and the atoms were relaxed in the fixed cell.", "No site between the atoms was calculated. Each relaxation kept its starting symmetry, so a lower form with less would have been missed. Zero-point motion and the entropy of vibrations are left out.", "The values leave out spin–orbit coupling."], "structure": {"cell": {"a": 4.124}, "sites": [["Au", "4a", 0, 0, 0]], "relaxed_in": "r²SCAN", "starting_structure": "a measured one from the Crystallography Open Database"}, "values": {"replaces": "Au", "heat_of_solution_from_its_element_eV": 1.29, "heat_of_solution_at_saturation_eV": 1.29, "change_of_volume_Å3_per_solute_atom": -3.9, "strongest_binding_with_a_neighbouring_vacancy_eV": -0.15}, "ground_state": {"method": "r²SCAN", "program": "dft", "energy_above_hull_meV_per_atom": 0, "magnetic_order": "none"}, "notes_on_the_results": {"notes": ["Its heat of solution is 1.29 eV, counted from fcc Ir (space group Fm-3m). None of the compounds of Ir that were calculated would form first, so the heat at saturation is the same. The higher that is, the less dissolves.", "Relaxing moves the nearest atoms: 12 Au by 0.04 Å inwards on average. By the cell's stress and the host's bulk modulus, each atom of Ir would shrink the crystal by 3.9 Å³, or 22% of a mean atom's volume. The Ir has next to no moment.", "Its binding energy with a vacancy of Au at 2.92 Å is −0.15 eV, so they repel. There the Ir moves 0.07 Å away from the empty site. That is counted from the solute and the vacancy in cells of their own, with every cell corrected for its strain."]}, "run_times": {"this_property": ["Choice of a supercell: 2 s on 16 vCPUs (AMD EPYC).", "r²SCAN single point, 3 runs (1 atom, 8,640 k-points): 40 to 45 s each on 4 vCPUs (AMD EPYC), summing to 2.2 min.", "r²SCAN single point, 5 runs: from 81 s (48 atoms, 3×3×3 k-mesh, spin-polarised) to 6.7 min (47 atoms, 180 k-points) on 16 vCPUs (AMD EPYC), summing to 17 min.", "r²SCAN relaxation in a fixed cell, 6 runs (3×3×3 k-mesh): from 43 s (48 atoms, 3 steps) to 1.8 min (47 atoms, 5 steps) on 16 vCPUs (AMD EPYC), summing to 6.8 min.", "Together these used 6.5 vCPU-hours.", "Its runs, timed or not, include those on the perfect crystal, but not any shared ones behind its elements' energies and its competing phases."]}}